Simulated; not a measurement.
{"formula": "RhPd12Au3", "space_group": "P4/mmm", "property": "band gap", "method": {"name": "HSE06, without phonons or spin–orbit coupling", "program": "dft", "known_error": "In our tests HSE06 closed several narrow gaps, of up to 0.3 eV, and an optical one of 0.75 eV. A zero can also be false where the real crystal has a lower symmetry."}, "notes": ["The remaining notes are on the crystal's structure and ground state.", "The magnetic orders were compared without spin–orbit coupling, which is strong on Rh, and can change which is lowest.", "r²SCAN can give a metal moments that are too large, or that the real one lacks, and can choose the wrong order."], "values": {"band_gap_eV": 0.0}, "structure": {"cell": {"a": 3.945, "c": 15.81}, "sites": [["Rh", "1a", 0, 0, 0], ["Pd", "1c", 0.5, 0.5, 0], ["Pd", "1d", 0.5, 0.5, 0.5], ["Pd", "2h", 0.5, 0.5, 0.2469], ["Pd", "4i", 0, 0.5, 0.1202], ["Pd", "4i", 0, 0.5, 0.3738], ["Au", "1b", 0, 0, 0.5], ["Au", "2g", 0, 0, 0.2475]], "relaxed_in": "r²SCAN", "starting_structure": "a calculated one from the Alexandria database"}, "ground_state": {"method": "r²SCAN", "program": "dft", "energy_above_hull_meV_per_atom": 16, "band_gap_eV": 0.0, "band_gap_with_spin_orbit_eV": 0.0, "magnetic_order": "ferromagnetic"}, "notes_on_the_results": {"notes": ["Neither spin has a gap at the Fermi level in HSE06."]}, "run_times": {"this_property": ["HSE06 single point with band energies (16 atoms, 98 k-points, bands at 9 k-points, spin-polarised): 2.1 min on 32 vCPUs (Intel Xeon).", "HSE06 single point (16 atoms, 98 k-points, spin-polarised): 1.8 min on 16 vCPUs (AMD EPYC).", "Together these used 97 vCPU-minutes."]}}